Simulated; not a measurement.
{"formula": "Cr", "space_group": "Im-3m", "property": "relaxed structure and ground state", "method": {"name": "PBEsol", "program": "dft", "in_general": "The crystal is relaxed with density functional theory in a plane-wave PAW code, using PBEsol, a GGA functional, with spin. DFT starts from a learned potential's guess (PET-MAD or PET-OMat) where that lies near the starting structure, and from the starting structure too where the guess goes far. A few collinear magnetic orders are tried wherever a moment survives, and the relaxation keeps the starting symmetry unless such an order lowers it. All this is at 0 K, for perfectly ordered crystals, without zero-point energy, spin–orbit coupling, a Hubbard U or long-range dispersion forces."}, "values": {"volume_Å3_per_atom": 11.14, "density_g_per_cm3": 7.75, "formation_energy_eV_per_atom": 0.0, "band_gap_eV": 0.0, "magnetic_order": "none"}, "structure": {"cell": {"a": 2.814}, "sites": [["Cr", "2a", 0, 0, 0]], "relaxed_in": "PBEsol", "starting_structure": "a measured one from the Crystallography Open Database", "before_relaxation": {"space_group": "Im-3m", "cell": {"a": 2.884}, "sites": [["Cr", "2a", 0, 0, 0]]}}, "measured": ["Measured at an unlisted temperature: a = 2.884 Å (National Bureau of Standards (U.S.), Circular 539, 5, 1955; COD 5000220). The relaxed volume is 7.1% smaller."], "notes_on_the_results": {"notes": ["Relaxed Cr: space group Im-3m, 1 atom in the primitive cell, 11.14 Å³ per atom, 7.75 g/cm³", "Neighbours: Cr has 14 Cr (8 at 2.44 and 6 at 2.81 Å).", "Formation energy: 0.000 eV per atom, from bcc Cr (space group Im-3m).", "Magnetism: no moments.", "This is the lowest state found from nine collinear starts. On the structure relaxed from parallel spins, rougher runs with fewer k-points give the states these energies in meV per Cr, by the share of Cr–Cr pairs that are opposed: all at 2.44 Å (0.4 μB on Cr), −0.2; no moments, 0. With each relaxed and with the full k-points, none of them keeps its moments.", "Band gap (PBEsol): none, so it is a metal. The density of states at the Fermi level, averaged over about 0.1 eV, is 0.66 per eV per atom."]}, "run_times": {"this_calculation": ["PBEsol single point, 14 runs: from 1 s (1 atom, 9×9×9 k-mesh, spin-polarised) to 12 s (4 atoms, 2,000 k-points, spin-polarised, light settings) on 4 vCPUs, summing to 38 s.", "PBEsol relaxation, 7 runs: from 4 s (1 atom, 20×20×20 k-mesh, 5 steps) to 11 s (2 atoms, 10,976 k-points, spin-polarised, 4 steps) on 4 vCPUs, summing to 49 s.", "PBEsol single point with band energies (1 atom, 16×16×16 k-mesh, bands at 572 k-points): 2 s on 4 vCPUs (Intel Xeon).", "Together these used 5.9 vCPU-minutes."]}}